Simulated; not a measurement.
{"material": "P6₃/mmc Lu(0001) on I-4 Ni₃P(110)", "family": "joints between two conductors", "design": {"substrate": "Ni3P", "film": "Lu", "fit": 1}, "method": "One abrupt interface between two stoichiometric slabs in vacuum, at 0 K, with the film strained to the substrate. Indices are on the axes of each space group's standard setting. Each crystal was relaxed beforehand in r²SCAN+rVV10 in VASP. The learned potential PET-MAD ranked its faces and endings, and with D3 chose the arrangement, and but for magnetic metals and some other magnets set the film's thinning and inner displacements and each slab's far face, which DFT holds as they are. r²SCAN+rVV10 in our DFT code (PAW, 480 eV, dipole correction) relaxed up to 6 Å on each side of the interface, and the same atoms of each slab alone, for up to three pairs of endings. The values are those of the pair with the highest work of separation less the cost of its two cuts, which is the potential's less what the bare slabs gain in DFT.", "check_against_measurements": {"summary": "The works were compared with published values for 30 pairs. The 6 pairs of solid elements, whose values rest on estimated surface energies, were 0.27 J/m² off (root mean square), but the 24 of a metal on a carbide, nitride or boride, mostly measured as liquid drops and then raised by 28% (the median by which the solid metals' calculated surface energies exceed their liquids' measured surface tensions), were 1.3 J/m² too high on average, and their differences hardly beat predicting none (1.15 against 1.26 J/m²). The work functions of 41 faces, nearly all of elements, were 0.31 eV off, and 0.11 eV too low on average. Works between other compounds, and the distance, are unchecked. About a fifth of the library was added after this comparison: most of its magnets, ordered alloys and semimetals, every crystal of over 24 atoms, and those with Pr, Nd or a noble gas.", "properties": {"work of separation": {"bar": "missed, with an error in a change of 1.18 J/m², against a bar of 0.45 and 1.44 for predicting no change", "least_change_taken_as_resolved": "1.45 J/m²"}, "contact potential": {"bar": "missed, with an error in a change of 0.41 eV, against a bar of 0.30 and 0.82 for predicting no change", "least_change_taken_as_resolved": "0.45 eV"}}}, "known_limit": "Where our DFT code holds a lanthanide's 4f shell in the core, it uses pslibrary's PAW files with an added f projector. That projector was set by agreement with VASP, so a repeat in VASP isn't wholly independent.", "warnings": ["The 4f electrons of Lu are held in the core, as for a trivalent atom, by pslibrary's PAW files with an added f projector that was set by agreement with VASP.", "Nothing tests how far the two crystals would react in time, or whether this interface could be grown. Other faces, endings or oxygen contents can give very different values."], "substrate": {"formula": "Ni3P", "space_group": "I-4", "lattice_lengths_A": [8.844, 8.844, 4.317], "face": "(110)", "cells_in_the_ending": 1, "outer_planes_before_relaxing": "Ni₂, NiP at 0.4 Å, P at 1.0 Å, Ni at 1.3 Å", "on_the_relaxed_bare_face": "each element's outermost atom lies at a depth of 0.0 Å for Ni and 0.2 Å for P", "bare_work_function_eV": 4.89}, "film": {"formula": "Lu", "space_group": "P6_3/mmc", "lattice_lengths_A": [3.5, 3.5, 5.46], "face": "(0001)", "cells_in_the_ending": 1, "outer_planes_before_relaxing": "Lu, Lu at 2.7 Å", "note": "The lattice lengths are the unstrained crystal's, and the bare levels the strained film's.", "bare_work_function_eV": 3.68}, "fit": "13 cells of Lu(0001) on 5 of Ni₃P(110), with [52-70] along [1-15], in 135.0 Å² and 225 atoms; the film is strained by −0.9% and −1.2% in the plane and +0.7% along its normal", "values": {"work_of_separation_J_per_m2": 3.94, "shortest_distance_across_A": 2.53, "contact_potential_eV": -1.21}, "standard_errors": {}, "definitions": {"work_of_separation_J_per_m2": "The energy to part the interface into two relaxed slabs, with the film still strained.", "shortest_distance_across_A": "The shortest distance between an atom of the substrate and one of the film.", "contact_potential_eV": "The film's work function less the substrate's, on the bare faces that join."}, "search": ["the learned potential PET-MAD, with D3's dispersion, relaxed 32 placings, and has a work of separation of 3.86 J/m² for this one", "Ni₃P ends, before relaxing and in one cell of its face, in Ni₂, NiP at 0.4 Å, P at 1.0 Å, Ni at 1.3 Å", "Lu ends, before relaxing and in one cell of its face, in Lu, Lu at 2.7 Å"], "other_endings": [], "bonding": "shortest distance across 2.53 Å (Lu–Ni, the film's atom first); contacts within 1.17 times their covalent radii and 0.7 Å of both atoms' shortest: Lu–Ni 31.9 per nm² at 2.53–3.29 Å, Lu–P 11.9 per nm² at 2.76–3.17 Å", "structure": {"cell_A": [[-10.792, -6.254, 0.0], [10.792, -6.254, 0.0], [0.0, 0.0, 38.4]], "symbols": "Ni Ni P Ni P Ni Ni Ni Ni Ni Ni P Ni P Ni Ni Ni Ni P Ni P Ni Ni Ni Ni Ni Ni P Ni P Ni Ni Ni Ni P Ni P Ni Ni Ni Ni Ni Ni P Ni P Ni Ni Ni Ni P Ni P Ni Ni Ni Ni Ni Ni P Ni P Ni Ni Ni Ni P Ni P Ni Ni Ni Ni Ni Ni P Ni P Ni Ni Ni Ni P Ni P Ni Ni Ni Ni Ni Ni P Ni P Ni Ni Ni Ni P Ni P Ni Ni Ni Ni Ni Ni P Ni P Ni Ni Ni Ni P Ni P Ni Ni Ni Ni Ni Ni P Ni P Ni Ni Ni Ni P Ni P Ni Ni Ni Ni Ni Ni P Ni P Ni Ni Ni Ni P Ni P Ni Ni Ni Ni Ni Ni P Ni P Ni Ni Lu Lu Lu Lu Lu Lu Lu Lu Lu Lu Lu Lu Lu Lu Lu Lu Lu Lu Lu Lu Lu Lu Lu Lu Lu Lu Lu Lu Lu Lu Lu Lu Lu Lu Lu Lu Lu Lu Lu Lu Lu Lu Lu Lu Lu Lu Lu Lu Lu Lu Lu Lu Lu Lu Lu Lu Lu Lu Lu Lu Lu Lu Lu Lu Lu", "substrate_atoms": 160, "positions_from_the_learned_potential_A": [[7.67, -7.14, 7.32], [-2.14, -3.3, 7.36], [-0.97, -1.52, 7.49], [-3.21, -5.59, 7.6], [-5.36, -5.05, 7.91], [-4.22, -3.22, 8.39], [6.48, -6.92, 9.39], [-2.17, -1.93, 9.45], [-2.17, -4.32, 9.75], [-4.33, -5.55, 9.88], [-4.27, -2.91, 10.78], [-1.16, -1.03, 11.11], [7.48, -6.89, 11.69], [-5.32, -4.61, 11.64], [-2.18, -2.8, 12.01], [-3.14, -5.21, 12.06], [-0.98, -1.02, 13.37], [-4.32, -3.44, 13.39], [7.65, -7.89, 13.75], [-5.48, -5.58, 13.72], [-3.34, -5.17, 14.39], [-2.12, -3.32, 14.68], [8.61, -6.92, 15.52], [6.45, -8.22, 15.6], [-4.31, -4.3, 16.16], [-2.14, -5.56, 16.18], [-2.15, -2.95, 17.08], [7.41, -7.36, 17.36], [9.46, -6.88, 17.93], [-3.11, -4.65, 18.12], [-4.34, -2.83, 18.38], [-5.42, -5.24, 18.33], [1.19, -0.89, 7.32], [2.18, -3.3, 7.36], [-7.45, -7.77, 7.49], [1.1, -5.59, 7.6], [-1.04, -5.05, 7.91], [0.1, -3.22, 8.39], [0.01, -0.67, 9.39], [2.14, -1.93, 9.45], [2.15, -4.32, 9.75], [-0.01, -5.55, 9.88], [0.04, -2.91, 10.78], [-7.64, -7.29, 11.11], [1.0, -0.63, 11.69], [-1.0, -4.61, 11.64], [2.14, -2.8, 12.01], [1.18, -5.21, 12.06], [-7.47, -7.29, 13.37], [-0.03, -3.42, 13.38], [1.15, -1.61, 13.79], [-1.21, -5.58, 13.76], [0.98, -5.2, 14.31], [2.19, -3.34, 14.6], [-8.64, -6.86, 15.54], [-0.04, -1.85, 15.66], [-0.04, -4.23, 15.95], [2.16, -5.56, 16.08], [2.24, -2.74, 16.91], [1.02, -0.9, 17.45], [-7.6, -6.77, 18.03], [1.25, -4.49, 17.8], [0.05, -2.71, 18.09], [-0.8, -5.13, 18.19], [3.35, -7.14, 7.32], [4.34, -9.55, 7.36], [5.5, -7.77, 7.49], [-7.53, -5.59, 7.6], [1.12, -11.31, 7.91], [2.26, -9.47, 8.39], [2.17, -6.92, 9.39], [4.3, -8.18, 9.45], [-6.49, -4.32, 9.75], [-8.65, -5.55, 9.88], [2.2, -9.17, 10.78], [5.31, -7.29, 11.11], [3.16, -6.89, 11.69], [1.16, -10.87, 11.64], [4.3, -9.05, 12.01], [-7.45, -5.21, 12.06], [5.51, -7.3, 13.35], [2.14, -9.68, 13.37], [3.33, -7.89, 13.75], [0.94, -11.83, 13.76], [-7.64, -5.2, 14.29], [4.36, -9.59, 14.65], [4.34, -6.91, 15.49], [2.13, -8.16, 15.59], [2.08, -10.53, 15.92], [-6.45, -5.56, 16.07], [4.49, -9.03, 17.0], [3.18, -7.22, 17.32], [5.35, -6.75, 18.01], [-7.41, -4.51, 17.74], [2.2, -9.03, 18.03], [1.24, -11.32, 18.23], [-5.28, -7.14, 7.32], [-4.3, -9.55, 7.36], [-3.13, -7.77, 7.49], [5.42, -5.59, 7.6], [3.28, -5.05, 7.91], [4.41, -3.22, 8.39], [-6.47, -6.92, 9.39], [-4.33, -8.18, 9.45], [6.46, -4.32, 9.75], [4.3, -5.55, 9.88], [4.36, -2.91, 10.78], [-3.32, -7.29, 11.11], [-5.48, -6.89, 11.69], [3.32, -4.61, 11.64], [-4.34, -9.05, 12.01], [5.5, -5.21, 12.06], [-3.13, -7.28, 13.36], [4.31, -3.43, 13.36], [-5.3, -7.88, 13.74], [3.13, -5.59, 13.73], [5.32, -5.19, 14.29], [-4.27, -9.58, 14.65], [-4.32, -6.91, 15.49], [-6.52, -8.18, 15.57], [4.25, -4.29, 15.94], [6.49, -5.59, 16.05], [-4.25, -9.09, 17.0], [-5.54, -7.28, 17.3], [-3.45, -6.82, 17.9], [5.48, -4.57, 17.75], [4.3, -2.83, 18.14], [3.28, -5.22, 18.28], [-0.96, -7.14, 7.32], [0.02, -9.55, 7.36], [1.19, -7.77, 7.49], [-1.06, -11.85, 7.6], [7.59, -5.05, 7.91], [-2.06, -9.47, 8.39], [-2.15, -6.92, 9.39], [-0.02, -8.18, 9.45], [-0.01, -10.58, 9.75], [8.62, -5.55, 9.88], [-2.12, -9.17, 10.78], [0.99, -7.29, 11.11], [-1.16, -6.89, 11.69], [7.63, -4.61, 11.64], [-0.02, -9.05, 12.01], [-0.98, -11.46, 12.06], [1.17, -7.29, 13.37], [-2.17, -9.68, 13.39], [-1.0, -7.87, 13.78], [7.47, -5.58, 13.72], [-1.19, -11.43, 14.37], [0.03, -9.58, 14.64], [-0.0, -6.9, 15.54], [-2.18, -8.14, 15.66], [-2.2, -10.51, 16.07], [-0.04, -11.8, 16.2], [0.01, -9.16, 17.0], [-1.12, -7.25, 17.43], [1.03, -6.85, 17.98], [-1.06, -10.85, 18.05], [-2.2, -8.96, 18.22], [7.54, -5.22, 18.25], [7.15, -7.1, 31.08], [5.78, -8.56, 28.43], [7.16, -7.12, 25.7], [5.74, -8.5, 23.02], [7.17, -7.13, 20.25], [10.47, -6.14, 31.08], [-1.69, -1.35, 28.43], [10.48, -6.15, 25.7], [-1.73, -1.35, 22.99], [10.58, -6.31, 20.27], [-1.15, -3.25, 31.08], [-2.52, -4.71, 28.43], [-1.14, -3.27, 25.7], [-2.44, -4.72, 23.05], [-1.44, -3.27, 20.08], [-7.79, -5.18, 31.08], [-9.16, -6.64, 28.43], [-7.78, -5.19, 25.7], [-9.13, -6.71, 23.03], [-7.77, -5.26, 20.4], [2.17, -2.29, 31.08], [0.8, -3.75, 28.43], [2.18, -2.31, 25.7], [0.79, -3.71, 22.92], [2.22, -2.49, 19.83], [1.34, -5.66, 31.08], [-0.03, -7.12, 28.43], [1.35, -5.67, 25.7], [-0.07, -7.19, 22.99], [1.31, -5.71, 20.38], [-4.47, -4.22, 31.08], [-5.84, -5.68, 28.43], [-4.46, -4.23, 25.7], [-5.85, -5.73, 23.11], [-4.5, -4.33, 20.63], [-5.3, -7.58, 31.08], [4.12, -2.79, 28.43], [-5.29, -7.6, 25.7], [4.11, -2.77, 22.94], [-5.26, -7.62, 20.07], [4.66, -4.7, 31.08], [3.29, -6.16, 28.43], [4.67, -4.71, 25.7], [3.29, -6.18, 23.02], [4.78, -4.78, 20.44], [3.83, -8.07, 31.08], [2.46, -9.52, 28.43], [3.84, -8.08, 25.7], [2.48, -9.48, 22.91], [3.94, -8.16, 19.89], [-1.98, -6.62, 31.08], [-3.35, -8.08, 28.43], [-1.97, -6.63, 25.7], [-3.38, -8.03, 23.0], [-1.98, -6.66, 20.19], [-2.81, -9.99, 31.08], [6.61, -5.19, 28.43], [-2.8, -10.0, 25.7], [6.65, -5.19, 23.11], [-2.75, -10.08, 20.49], [0.51, -9.03, 31.08], [-0.86, -10.49, 28.43], [0.52, -9.04, 25.7], [-0.75, -10.53, 22.99], [0.37, -9.09, 19.88]], "relaxed_positions_A": [[7.67, -7.14, 7.32], [-2.14, -3.3, 7.36], [-0.97, -1.52, 7.49], [-3.21, -5.59, 7.6], [-5.36, -5.05, 7.91], [-4.22, -3.22, 8.39], [6.48, -6.92, 9.39], [-2.17, -1.93, 9.45], [-2.17, -4.32, 9.75], [-4.33, -5.55, 9.88], [-4.27, -2.91, 10.78], [-1.16, -1.03, 11.11], [7.48, -6.89, 11.69], [-5.32, -4.61, 11.64], [-2.18, -2.8, 12.01], [-3.14, -5.21, 12.06], [-0.99, -1.02, 13.38], [-4.32, -3.44, 13.4], [7.65, -7.89, 13.76], [-5.49, -5.59, 13.73], [-3.33, -5.17, 14.4], [-2.12, -3.31, 14.7], [8.61, -6.91, 15.53], [6.44, -8.21, 15.61], [-4.32, -4.3, 16.16], [-2.15, -5.54, 16.21], [-2.15, -2.96, 17.1], [7.42, -7.35, 17.36], [9.48, -6.9, 17.95], [-3.12, -4.66, 18.16], [-4.34, -2.83, 18.38], [-5.42, -5.26, 18.37], [1.19, -0.89, 7.32], [2.18, -3.3, 7.36], [-7.45, -7.77, 7.49], [1.1, -5.59, 7.6], [-1.04, -5.05, 7.91], [0.1, -3.22, 8.39], [0.01, -0.67, 9.39], [2.14, -1.93, 9.45], [2.15, -4.32, 9.75], [-0.01, -5.55, 9.88], [0.04, -2.91, 10.78], [-7.64, -7.29, 11.11], [1.0, -0.63, 11.69], [-1.0, -4.61, 11.64], [2.14, -2.8, 12.01], [1.18, -5.21, 12.06], [-7.48, -7.29, 13.38], [-0.02, -3.43, 13.39], [1.15, -1.61, 13.79], [-1.21, -5.58, 13.77], [0.99, -5.19, 14.32], [2.2, -3.33, 14.62], [-8.64, -6.86, 15.55], [-0.03, -1.86, 15.67], [-0.03, -4.23, 15.97], [2.17, -5.55, 16.12], [2.25, -2.75, 16.94], [1.04, -0.92, 17.48], [-7.57, -6.79, 18.07], [1.26, -4.51, 17.84], [0.05, -2.73, 18.09], [-0.81, -5.15, 18.19], [3.35, -7.14, 7.32], [4.34, -9.55, 7.36], [5.5, -7.77, 7.49], [-7.53, -5.59, 7.6], [1.12, -11.31, 7.91], [2.26, -9.47, 8.39], [2.17, -6.92, 9.39], [4.3, -8.18, 9.45], [-6.49, -4.32, 9.75], [-8.65, -5.55, 9.88], [2.2, -9.17, 10.78], [5.31, -7.29, 11.11], [3.16, -6.89, 11.69], [1.16, -10.87, 11.64], [4.3, -9.05, 12.01], [-7.45, -5.21, 12.06], [5.51, -7.3, 13.37], [2.14, -9.69, 13.39], [3.32, -7.88, 13.76], [0.95, -11.83, 13.77], [-7.63, -5.19, 14.31], [4.37, -9.57, 14.67], [4.34, -6.9, 15.51], [2.12, -8.16, 15.61], [2.09, -10.53, 15.95], [-6.43, -5.54, 16.09], [4.48, -9.02, 17.02], [3.19, -7.22, 17.35], [5.36, -6.76, 18.03], [-7.39, -4.51, 17.76], [2.2, -9.03, 18.06], [1.27, -11.35, 18.25], [-5.28, -7.14, 7.32], [-4.3, -9.55, 7.36], [-3.13, -7.77, 7.49], [5.42, -5.59, 7.6], [3.28, -5.05, 7.91], [4.41, -3.22, 8.39], [-6.47, -6.92, 9.39], [-4.33, -8.18, 9.45], [6.46, -4.32, 9.75], [4.3, -5.55, 9.88], [4.36, -2.91, 10.78], [-3.32, -7.29, 11.11], [-5.48, -6.89, 11.69], [3.32, -4.61, 11.64], [-4.34, -9.05, 12.01], [5.5, -5.21, 12.06], [-3.13, -7.28, 13.37], [4.31, -3.44, 13.38], [-5.31, -7.88, 13.74], [3.14, -5.59, 13.74], [5.33, -5.19, 14.31], [-4.26, -9.57, 14.66], [-4.31, -6.91, 15.5], [-6.53, -8.18, 15.58], [4.27, -4.29, 15.97], [6.5, -5.56, 16.09], [-4.26, -9.1, 17.02], [-5.53, -7.29, 17.3], [-3.45, -6.84, 17.92], [5.49, -4.58, 17.81], [4.3, -2.84, 18.19], [3.27, -5.23, 18.34], [-0.96, -7.14, 7.32], [0.02, -9.55, 7.36], [1.19, -7.77, 7.49], [-1.06, -11.85, 7.6], [7.59, -5.05, 7.91], [-2.06, -9.47, 8.39], [-2.15, -6.92, 9.39], [-0.02, -8.18, 9.45], [-0.01, -10.58, 9.75], [8.62, -5.55, 9.88], [-2.12, -9.17, 10.78], [0.99, -7.29, 11.11], [-1.16, -6.89, 11.69], [7.63, -4.61, 11.64], [-0.02, -9.05, 12.01], [-0.98, -11.46, 12.06], [1.16, -7.29, 13.38], [-2.17, -9.69, 13.4], [-1.01, -7.87, 13.78], [7.47, -5.59, 13.73], [-1.17, -11.43, 14.39], [0.04, -9.57, 14.66], [-0.01, -6.9, 15.55], [-2.19, -8.15, 15.67], [-2.18, -10.52, 16.09], [-0.04, -11.8, 16.23], [0.02, -9.18, 17.03], [-1.11, -7.27, 17.45], [1.02, -6.87, 18.0], [-1.03, -10.87, 18.11], [-2.19, -8.98, 18.2], [7.56, -5.23, 18.29], [7.14, -7.12, 31.17], [5.77, -8.58, 28.52], [7.15, -7.13, 25.79], [5.75, -8.53, 23.1], [7.17, -7.14, 20.23], [10.46, -6.16, 31.17], [-1.7, -1.36, 28.52], [10.47, -6.17, 25.79], [-1.71, -1.38, 23.05], [10.56, -6.3, 20.26], [-1.16, -3.27, 31.17], [-2.53, -4.73, 28.52], [-1.15, -3.28, 25.79], [-2.45, -4.74, 23.11], [-1.39, -3.3, 20.09], [-7.8, -5.19, 31.17], [-9.17, -6.65, 28.52], [-7.79, -5.21, 25.79], [-9.15, -6.69, 23.1], [-7.78, -5.27, 20.4], [2.16, -2.31, 31.17], [0.79, -3.77, 28.52], [2.17, -2.32, 25.79], [0.82, -3.74, 23.02], [2.2, -2.51, 19.84], [1.33, -5.67, 31.17], [-0.04, -7.13, 28.52], [1.34, -5.69, 25.79], [-0.05, -7.19, 23.06], [1.34, -5.76, 20.38], [-4.48, -4.23, 31.17], [-5.85, -5.69, 28.52], [-4.47, -4.24, 25.79], [-5.85, -5.72, 23.17], [-4.48, -4.31, 20.62], [-5.31, -7.6, 31.17], [4.11, -2.8, 28.52], [-5.3, -7.61, 25.79], [4.1, -2.78, 23.02], [-5.27, -7.62, 20.07], [4.65, -4.71, 31.17], [3.28, -6.17, 28.52], [4.66, -4.72, 25.79], [3.29, -6.16, 23.1], [4.74, -4.78, 20.46], [3.82, -8.08, 31.17], [2.45, -9.54, 28.52], [3.83, -8.09, 25.79], [2.49, -9.49, 22.99], [3.93, -8.19, 19.91], [-1.99, -6.64, 31.17], [-3.36, -8.1, 28.52], [-1.98, -6.65, 25.79], [-3.37, -8.07, 23.06], [-1.97, -6.65, 20.16], [-2.82, -10.0, 31.17], [6.6, -5.21, 28.52], [-2.81, -10.02, 25.79], [6.65, -5.21, 23.15], [-2.74, -10.05, 20.45], [0.5, -9.04, 31.17], [-0.87, -10.5, 28.52], [0.51, -9.05, 25.79], [-0.77, -10.53, 23.05], [0.38, -9.13, 19.9]], "largest_force_eV_per_A": 0.067}, "run_times": ["structure search with the learned potential PET-MAD and D3 (225 atoms): 393 s on 16 vCPUs (AMD EPYC).", "r²SCAN+rVV10 relaxation of a slab in our DFT code, 2 runs (65 to 225 atoms): 684 to 23,683 s each on 16 vCPUs (Intel Xeon).", "r²SCAN+rVV10 single point of a slab in our DFT code (225 atoms): 12,466 s on 60 vCPUs (Intel Xeon).", "r²SCAN+rVV10 relaxation of a slab in our DFT code (160 atoms): 437 s on 16 vCPUs (Intel Xeon).", "r²SCAN+rVV10 single point of a slab in our DFT code (160 atoms): 587 s on 16 vCPUs (Intel Xeon).", "r²SCAN+rVV10 single point of a slab in our DFT code (65 atoms): 641 s on 16 vCPUs (Intel Xeon)."]}